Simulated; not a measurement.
{"fragment": "Hhfac", "formula": "C5H2O2F6", "abbreviations": {"Hhfac": "hexafluoroacetylacetone (enol), C5H2O2F6"}, "face": "Rh(211)", "about": "Part of a network of reactions for the thermal atomic layer deposition of Rh on itself. The slab was cut from the crystal at rev-vdW-DF2's lattice (a = 3.811 Å), and is 8.4 Å thick, with its lowest 50% of atoms held. It has (111) terraces three atoms wide, between (100) steps. In rev-vdW-DF2's tests of this slab with Cl, CO and an adatom, a finer k-mesh than the energies' moved an energy of adsorption by up to 0.02 eV (1.3%), a wider cell (where the site was the same) by 0.006 eV (0.4%), and more held layers by 0.03 eV (1.7%), where the percentages are of those energies' mean size. The clean slab has no moment in rev-vdW-DF2, but r²SCAN+rVV10 has a magnetic state that is 2 meV an atom lower, which isn't used.", "method": "Plane-wave PAW DFT. rev-vdW-DF2 made the structures and vibrations, from starts that learned potentials proposed, and r²SCAN+rVV10, optB88-vdW and RPBE are single points on those structures. optB88-vdW is close kin to rev-vdW-DF2, so their agreement shows little, and RPBE has no dispersion, so it binds large fragments too weakly. A star marks what is adsorbed. Each fragment is alone in its cell on a clean face, where a film that grows is crowded and rough. Energies are electronic, with no zero-point energy unless they say so. The slab is Rh120, with its lowest 60 atoms held, in a cell of 1.78 nm² by 25 Å, with a dipole correction. Its k-mesh is 2×2 shifted for structures and 2×2 shifted for energies, which are extrapolated from a Gaussian smearing of 0.2 eV. Each energy had a search for lower electronic states. rev-vdW-DF2's also tested for a magnet, and the other methods have spin only where it found one. Free molecules and solids were relaxed in rev-vdW-DF2 too, in cells and meshes of their own, and each method has one cutoff for them and the slab. Atoms count as bonded within 1.22 times the sum of their covalent radii plus 0.1 Å, and hollows of different stacking aren't told apart. Wavenumbers are with the slab held still, so by the reduced mass the stretch of a bond to one of its atoms is too low, by up to about half where that atom is much the lighter.", "search": "The learned potential PET-MAD relaxed 112 starts, which were made by docking it at random sites. It then tried 96 changes to the lowest. Another learned potential relaxed 144 more starts. DFT relaxed 4 of the proposed structures.", "known_errors": ["Against 9 binding energies of H, O and small molecules on Ru, Rh and Ir, derived from measurements, the mean absolute error was 0.33 eV (29% of the mean size) in rev-vdW-DF2, 0.49 (43%) in r²SCAN+rVV10, 0.33 (29%) in optB88-vdW and 0.29 (25%) in RPBE. In rev-vdW-DF2, all of them were too strong. RPBE's error is mostly that of NH₃ and two alkanes, which it binds too weakly or not at all. In rev-vdW-DF2, 7 differences between them of over 0.2 eV (0.61 on average) were 25% off, and 100% had the right sign. So rev-vdW-DF2 missed our pass mark (0.2 eV and 25%, with differences under 50% off and 85% right in sign). Trends between faces are barely tested. No measured case had a halogen, a precursor or a large ligand, or was on Mo or a compound.", "A random 75 early fragments were searched again, about three times as hard and from another seed. In rev-vdW-DF2 that found a state over 0.1 eV lower (3% of a mean formation energy) in 6 of them, by at most 0.8 eV. The larger ones among them had had about 50 to 65 starts on PET-MAD, where later ones have 112."], "first_starts_that_became_something_else_on_PET-MAD": {"CF2C(O)CHC(CF3)OH* + F*": 3}, "adsorption_energy_eV": {"reaction": "Hhfac(g) → Hhfac*", "rev-vdW-DF2": -2.17, "r²SCAN+rVV10": -2.77, "optB88-vdW": -2.24, "RPBE": -0.41, "range": "2.36 eV, 124% of their mean size (0.60 eV without RPBE)", "signs": "agree"}, "formation_energy_eV": {"reaction": "2 H2O(g) + 5 CH4(g) + 6 HF(g) → Hhfac* + 14 H2(g)", "rev-vdW-DF2": 7.58, "r²SCAN+rVV10": 7.79, "optB88-vdW": 7.3, "RPBE": 10.92, "range": "3.62 eV, 43% of their mean size (0.49 eV without RPBE)", "signs": "agree"}, "desorption": {"about": "Whole, by detailed balance with an ideal gas, assuming that every collision sticks with no barrier, on 15 sites a nm². It may react sooner. The adsorbate's atoms vibrate harmonically on a rigid slab, with imaginary modes and those under 50 cm⁻¹ raised to that, which understates the entropy of what is loosely bound.", "°C": [200, 300, 400], "rev-vdW-DF2_zero_point_change_on_adsorbing_eV": -0.02, "free_energy_of_adsorption_at_10_Pa_eV": {"rev-vdW-DF2": [-0.71, -0.4, -0.1], "r²SCAN+rVV10": [-1.31, -1.01, -0.71], "optB88-vdW": [-0.78, -0.47, -0.18]}, "log10_rate_constant_per_s": {"rev-vdW-DF2": [-3.8, 0.2, 2.9], "r²SCAN+rVV10": [-10.2, -5.1, -1.6], "optB88-vdW": [-4.5, -0.5, 2.4], "range": [6.4, 5.3, 4.5]}, "unbound_at_this_structure_or_too_weakly_bound_for_a_rate_in": ["RPBE"]}, "in_rev-vdW-DF2": {"bonded": "O to 1 Rh; C to 1 Rh (×3)", "bonds_to_the_slab_Å": {"O1–Rh(s)": [2.1], "C2–Rh(s)": [2.15], "C3–Rh(s)": [2.15], "C5–Rh(s)": [2.12]}, "own_bonds_Å": {"O1–C2": 1.33, "C2–C3": 1.46, "C3–C5": 1.44, "C5–O6": 1.4, "C5–C8": 1.52, "C8–F9": 1.35, "C8–F10": 1.37, "C8–F11": 1.35, "C2–C12": 1.53, "C12–F13": 1.35, "C12–F14": 1.36, "C12–F15": 1.36}, "bader_charge_e": -0.66, "bader_charges_e": {"O1": -1.0, "C2": 0.6, "C3": -0.08, "C5": 0.46, "O6": -1.05, "C8": 1.74, "F9": -0.61, "F10": -0.64, "F11": -0.64, "C12": 1.75, "F13": -0.64, "F14": -0.64, "F15": -0.61}, "work_function_eV": {"clean": 5.14, "with_it": 5.32}, "d_band_centre_of_the_bonded_atoms_when_clean_eV": -1.6, "largest_move_of_a_slab_atom_Å": 0.11, "wavenumbers_cm-1": "24 38 52 57 71 76 98 126 171 199 215 247 273 316 329 359 412 425 428 483 508 547 555 613 630 668 707 765 785 828 849 985 1011 1054 1065 1085 1108 1186 1216 1235 1284 1380 1452 2978 3072", "poses_and_their_eV_above_it_on_the_structures_mesh": [["O to 1 Rh; C to 1 Rh (×3)", 0.0], ["O to 1 Rh; C to 1 Rh (×2); C to 2 Rh", 0.11], ["O to 1 Rh (×2); C to 1 Rh (×3)", 0.17]], "structure_Å": "O1 0.00 0.00 2.09; C2 0.79 1.07 2.04; C3 0.23 2.41 2.10; H4 0.83 3.21 2.55; C5 -1.18 2.62 1.95; O6 -2.07 1.54 1.84; H7 -1.50 0.72 2.02; C8 -1.86 3.75 2.71; F9 -2.01 3.42 4.01; F10 -1.11 4.89 2.68; F11 -3.08 4.04 2.22; C12 2.20 0.88 2.59; F13 2.76 -0.28 2.23; F14 3.03 1.89 2.22; F15 2.16 0.90 3.96; Rh(s) 0.43 0.31 0.06; Rh(s) -0.24 3.00 0.09"}, "run_times": ["a search for a fragment's poses with the learned potential PET-MAD (135 atoms): 1,086 s on 16 vCPUs (AMD EPYC).", "relaxations with a learned potential, and not DFT (135 atoms): 15 s on one shared H100.", "rev-vdW-DF2 relaxation of a slab, 5 runs (120 to 135 atoms): 124 to 494 s each on 16 vCPUs (AMD EPYC).", "rev-vdW-DF2 single point on a slab, with a search for lower electronic states, 3 runs (120 to 135 atoms): 351 to 678 s each on 16 vCPUs (AMD EPYC, Intel Xeon).", "r²SCAN+rVV10 single point on a slab, with a search for lower electronic states, 2 runs (120 to 135 atoms): 295 s each on 16 vCPUs (AMD EPYC).", "optB88-vdW single point on a slab, with a search for lower electronic states, 2 runs (120 to 135 atoms): 85 to 417 s each on 16 vCPUs (AMD EPYC, Intel Xeon).", "RPBE single point on a slab, with a search for lower electronic states, 2 runs (120 to 135 atoms): 87 to 174 s each on 16 vCPUs (AMD EPYC, Intel Xeon).", "rev-vdW-DF2 force constants of an adsorbate by finite differences in the DFT code, 3 runs (135 atoms): 1,859 to 6,981 s each on 16 vCPUs (AMD EPYC, Intel Xeon)."]}